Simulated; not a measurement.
{"formula": "Ca2Fe(BO3)2", "space_group": "C2/m", "property": "relaxed structure and formation energy", "method": {"name": "r²SCAN+U (U = 2.5 eV on Fe)", "program": "dft", "known_error": "On oxides and halides with a U in our tests, it missed measured formation enthalpies by 0.03 eV per atom and volumes by 1% on average. Its competing phases and elements may have used any of our builds. Put on one zero, their energies agreed within 0.13 meV per atom in nine of ten, but about one magnetic run in fifty ended in another state."}, "notes": ["DFT took every step of the relaxation. No distortion of lower symmetry was looked for, except any that an order of spins or orbitals brings, so the crystal may be unstable against one.", "The hull is built from a list of measured and predicted phases of these elements, in the same method. Most of those were relaxed by a learned potential and then loosely by DFT, which in a few left the potential's cell as it was.", "The energies of the metals with a U, and of O₂, F₂ and Cl₂, each have a shift that is fitted to measured formation enthalpies.", "A label such as O1 counts that element's sites, in the structure's order.", "The formation energy is relative to fcc Ca, Fe's fitted energy, α-rhombohedral B and O₂'s fitted energy.", "Our list of phases has no other structure of this formula, so none was compared.", "Its gap is called direct or indirect in the zone of the magnetic cell, which is twice as large as the crystal's primitive cell and folds its bands.", "In our tests on oxides, the gap in r²SCAN with a U missed measured ones by 0.5 eV on average, and was about as often too wide as too narrow.", "r²SCAN+U can choose the wrong magnetic order, or give one to a crystal that really has none."], "caution": "Some of these results are doubtful; see the notes after them.", "values": {"formation_energy_eV_per_atom": -2.812, "energy_above_hull_meV_per_atom": 29, "band_gap_eV": 3.18, "gap_is_direct": false, "least_direct_gap_eV": 3.19, "density_g_per_cm3": 3.62, "volume_Å3_per_atom": 10.58, "magnetic_order": "antiferromagnetic", "kind_of_order_is_decided_in_this_method": true, "net_moment_μB_per_formula_unit": 0.0, "dimensions_of_bonding": 3, "is_polar": false, "nearest_neighbours_Å": {"B–O": 1.35, "Fe–O": 2.09, "Ca–O": 2.43}, "neighbours": {"Ca": "9 O at 2.43 to 2.74 Å", "Fe": "6 O (4 at 2.09 and 2 at 2.20 Å) [FeO₆ octahedron, angles 82 to 98°]", "B": "3 O (1 at 1.35 and 2 at 1.39 Å)", "O1": "1 B at 1.35 Å, 1 Fe at 2.20 Å and 3 Ca (1 at 2.43 and 2 at 2.74 Å)", "O2": "1 B at 1.39 Å, 1 Fe at 2.09 Å (B–O–Fe 120°) and 3 Ca (1 at 2.44, 1 at 2.48 and 1 at 2.63 Å)"}, "shortest_distances_of_other_pairs_Å": {"Ca–B": 2.84, "Ca–Fe": 3.08, "Ca–Ca": 3.19}, "lowest_mixture_of_other_formulas": [{"formula": "Ca2B2O5", "space_group": "P2_12_12_1", "share_of_atoms": 0.468, "formation_energy_eV_per_atom": -3.148, "structure_is_from": "the Materials Project"}, {"formula": "Ca3(BO3)2", "space_group": "R-3c", "share_of_atoms": 0.286, "formation_energy_eV_per_atom": -3.227, "structure_is_from": "the Materials Project"}, {"formula": "Fe3O2(BO3)", "space_group": "Pbam", "share_of_atoms": 0.234, "formation_energy_eV_per_atom": -1.913, "structure_is_from": "the Materials Project"}, {"formula": "Fe", "share_of_atoms": 0.013}], "energy_above_that_mixture_meV_per_atom": 29}, "structure": {"cell": {"a": 8.726, "b": 5.104, "c": 5.86, "beta": 116.88}, "sites": [["Ca", "4i", 0.2019, 0, 0.6833], ["Fe", "2a", 0, 0, 0], ["B", "4i", 0.4535, 0, 0.2429], ["O", "4i", 0.2797, 0, 0.1375], ["O", "8j", 0.0474, 0.2691, 0.294]], "relaxed_in": "r²SCAN+U (U = 2.5 eV on Fe)", "before_relaxation": {"source": "a guess, made by putting other elements into a known structure and scaling its cell", "space_group": "C2/m", "cell": {"a": 9.005, "b": 5.131, "c": 6.049, "beta": 118.08}, "sites": [["Ca", "4i", 0.2075, 0, 0.6853], ["Fe", "2a", 0, 0, 0], ["B", "4i", 0.4411, 0, 0.2388], ["O", "4i", 0.2713, 0, 0.1603], ["O", "8j", 0.03, 0.2686, 0.2772]]}}, "notes_on_the_results": {"notes": ["Through its 9 O, Ca shares faces with 1 Ca and 1 Fe, edges with 4 Ca, 3 Fe and 3 B, and corners with 6 Ca and 3 B. Through its 6 O, Fe shares faces with 2 Ca, edges with 6 Ca, and corners with 6 B. Through its 3 O, B shares edges with 3 Ca, and corners with 3 Ca and 3 Fe.", "Started from a learned potential's guess instead, DFT relaxes the crystal into another form, which isn't clearly lower.", "The lowest calculated mixture of competing phases rests on the fitted energy of Fe, with which that metal's compounds are usually off by 0.1 eV for each of its atoms, and seldom by over 0.3. Alloys and other metal-rich compounds of Fe are left out in r²SCAN+U, and one of them might lower the mixture.", "Occupations of the d shells' natural orbitals, out of 1 for each spin, with U = 2.5 eV on Fe: Fe, majority 1.00 × 3, 0.99 × 2 and minority 0.98, 0.13, 0.08, 0.03 × 2.", "The electrons with a U may settle in several states, and this is the lowest that a search found in this cell."]}, "run_times": {"relaxation_and_ground_state": ["The learned potential PET-OMat, first guess at the structure, which DFT may not use (11 atoms): 10 s on 4 vCPUs (Intel Xeon).", "r²SCAN+U single point, 26 runs: from 8 s (11 atoms, 80 k-points, light settings) to 28 s (11 atoms, 80 k-points, spin-polarised) on 4 vCPUs (AMD EPYC), summing to 7.3 min.", "r²SCAN+U single point, 15 runs (spin-polarised): from 9 s (22 atoms, 40 k-points, light settings) to 31 s (22 atoms, 192 k-points) on 16 vCPUs (AMD EPYC), summing to 3.9 min.", "r²SCAN+U search for the lowest filling of the orbitals, 5 runs (spin-polarised, light settings): from 13 s to 3.6 min (both of those: 11 atoms, 3×3×3 k-mesh) on 4 vCPUs (AMD EPYC), summing to 7.8 min.", "r²SCAN+U relaxation, 3 runs (11 atoms, spin-polarised): from 13 s (100 k-points, 4 steps) to 21 s (84 k-points, 12 steps) on 16 vCPUs (AMD EPYC), summing to 47 s.", "r²SCAN+U relaxation (11 atoms, 48 k-points, spin-polarised, 6 steps): 20 s on 4 vCPUs (AMD EPYC).", "r²SCAN+U single point with band energies, 2 runs (22 atoms, 192 k-points, spin-polarised): 23 s (bands at 30 k-points) and 35 s (bands at 144 k-points) on 16 vCPUs (AMD EPYC).", "Together these used 2.5 vCPU-hours."]}}